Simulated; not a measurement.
{"fragment": "Ti(N(CH3)2)2(NH3)Cl2", "formula": "TiC4H15N3Cl2", "face": "TiN(100)", "about": "Part of a network of reactions for the thermal atomic layer deposition of TiN on itself. The slab was cut from the crystal at rev-vdW-DF2's lattice (a = 4.230 Å), and is 6.4 Å thick, with its lowest 50% of atoms held and N and Ti outermost. In rev-vdW-DF2 it had the lowest surface energy of 6 endings with the film's own formula, of 6 low-index faces that aren't polar, each in its smallest cell. In rev-vdW-DF2's tests of this slab with Cl, CO and an adatom, a finer k-mesh than the energies' moved an energy of adsorption by up to 0.03 eV (1.4%), a wider cell (where the site was the same) by 0.010 eV (0.5%), and more held layers by 0.12 eV (6.2%), where the percentages are of those energies' mean size. Its low work function can bring the program's warning of density in the vacuum, but 7.5 Å more vacuum moved the energies of NH₃, NH₂ and Br by under 0.001 eV (0.1% of their binding). Vibrations are taken on a rigid slab, so by the reduced mass the stretch of a bond to one of its N, other than H's, can be a quarter or more too low.", "method": "Plane-wave PAW DFT. rev-vdW-DF2 made the structures and vibrations, from starts that learned potentials proposed, and r²SCAN+rVV10, optB88-vdW and RPBE are single points on those structures. optB88-vdW is close kin to rev-vdW-DF2, so their agreement shows little, and RPBE has no dispersion, so it binds large fragments too weakly. A star marks what is adsorbed. Each fragment is alone in its cell on a clean face, where a film that grows is crowded and rough. Energies are electronic, with no zero-point energy unless they say so. The slab is Ti60N60, with its lowest 60 atoms held, in a cell of 1.34 nm² by 25 Å, with a dipole correction. Its k-mesh is 2×2 shifted for structures and 2×2 shifted for energies, which are extrapolated from a Gaussian smearing of 0.2 eV. Each energy had a search for lower electronic states. rev-vdW-DF2's also tested for a magnet, and the other methods have spin only where it found one. Free molecules and solids were relaxed in rev-vdW-DF2 too, in cells and meshes of their own, and each method has one cutoff for them and the slab. Atoms count as bonded within 1.22 times the sum of their covalent radii plus 0.1 Å, and hollows of different stacking aren't told apart. Wavenumbers are with the slab held still, so by the reduced mass the stretch of a bond to one of its atoms is too low, by up to about half where that atom is much the lighter.", "search": "The learned potential PET-MAD relaxed 112 starts, which were made by docking it at random sites. It then tried 96 changes to the lowest. Another learned potential relaxed 144 more starts. DFT relaxed 2 of the proposed structures.", "known_errors": ["Against 9 binding energies of H, O and small molecules on Ru, Rh and Ir, derived from measurements, the mean absolute error was 0.33 eV (29% of the mean size) in rev-vdW-DF2, 0.49 (43%) in r²SCAN+rVV10, 0.33 (29%) in optB88-vdW and 0.29 (25%) in RPBE. In rev-vdW-DF2, all of them were too strong. RPBE's error is mostly that of NH₃ and two alkanes, which it binds too weakly or not at all. In rev-vdW-DF2, 7 differences between them of over 0.2 eV (0.61 on average) were 25% off, and 100% had the right sign. So rev-vdW-DF2 missed our pass mark (0.2 eV and 25%, with differences under 50% off and 85% right in sign). Trends between faces are barely tested. No measured case had a halogen, a precursor or a large ligand, or was on Mo or a compound.", "In all 26 whole reactions that were checked against tabulated enthalpies (of metal halides, carbonyls and RuO₄), all four methods put the way from the gaseous precursor to the film too far uphill, by a mean 1.6 to 1.9 eV a molecule (47% to 57% of the mean size). Their spread doesn't show this error, and how it's shared among the steps is unknown.", "A random 75 early fragments were searched again, about three times as hard and from another seed. In rev-vdW-DF2 that found a state over 0.1 eV lower (3% of a mean formation energy) in 6 of them, by at most 0.8 eV. The larger ones among them had had about 50 to 65 starts on PET-MAD, where later ones have 112."], "first_starts_that_became_something_else_on_PET-MAD": {"Ti(N(CH3)2)2Cl2* + NH3*": 27, "Ti(N(CH3)2)2(NH3)* + 2 Cl*": 3, "Ti(N(CH3)2)2(NH3)Cl* + Cl*": 2}, "formation_energy_eV": {"reaction": "Ti(solid) + 4 CH4(g) + 3 NH3(g) + 2 HCl(g) → Ti(N(CH3)2)2(NH3)Cl2* + 6 H2(g)", "rev-vdW-DF2": -4.24, "r²SCAN+rVV10": -4.62, "optB88-vdW": -4.83, "RPBE": -0.08, "range": "4.75 eV, 138% of their mean size (0.59 eV without RPBE)", "signs": "agree"}, "in_rev-vdW-DF2": {"bonded": "Ti to 1 N and 4 Ti; N to 1 Ti (×2); Cl to 1 Ti (×2)", "bonds_to_the_slab_Å": {"Ti1–N(s)": [2.02], "Ti1–Ti(s)": [2.98, 2.98, 3.04, 3.04], "N6–Ti(s)": [2.2], "N15–Ti(s)": [2.2], "Cl20–Ti(s)": [2.51], "Cl21–Ti(s)": [2.51]}, "own_bonds_Å": {"Ti1–N6": 2.22, "C2–N6": 1.47, "N6–C7": 1.47, "Ti1–N15": 2.22, "C11–N15": 1.47, "N15–C16": 1.47, "Ti1–Cl20": 2.42, "Ti1–Cl21": 2.42, "Ti1–N22": 2.3}, "bader_charge_e": -0.77, "bader_charges_e": {"Ti1": 1.76, "C2": 0.31, "N6": -1.14, "C7": 0.3, "C11": 0.3, "N15": -1.14, "C16": 0.31, "Cl20": -0.68, "Cl21": -0.68, "N22": -1.04}, "work_function_eV": {"clean": 3.18, "with_it": 2.78}, "d_band_centre_of_the_bonded_atoms_when_clean_eV": 0.79, "largest_move_of_a_slab_atom_Å": 0.2, "wavenumbers_cm-1": "60 81 82 87 129 131 153 157 164 184 192 198 199 216 218 227 242 262 268 272 278 284 311 313 321 329 367 418 443 507 512 528 542 906 912 1013 1014 1062 1062 1087 1091 1108 1110 1137 1191 1191 1368 1369 1394 1395 1414 1415 1432 1434 1438 1440 1452 1454 1597 1600 2809 2810 2816 2818 2832 2835 2848 2851 3060 3061 3064 3064 3342 3457 3461", "poses_and_their_eV_above_it_on_the_structures_mesh": [["Ti to 1 N and 4 Ti; N to 1 Ti (×2); Cl to 1 Ti (×2)", 0.0], ["Ti to 1 N and 4 Ti; N to 1 Ti (×3); Cl to 1 Ti", 0.75]], "structure_Å": "Ti1 0.00 0.00 2.11; C2 -2.50 -1.90 2.80; H3 -2.48 -1.83 3.91; H4 -3.01 -2.86 2.57; H5 -3.09 -1.07 2.42; N6 -1.14 -1.90 2.24; C7 -0.50 -3.10 2.81; H8 -1.10 -4.00 2.58; H9 0.52 -3.23 2.42; H10 -0.44 -3.04 3.92; C11 2.50 1.90 2.81; H12 2.47 1.82 3.92; H13 3.01 2.85 2.57; H14 3.09 1.06 2.42; N15 1.14 1.90 2.24; C16 0.50 3.10 2.80; H17 0.45 3.05 3.91; H18 -0.52 3.23 2.42; H19 1.10 4.00 2.57; Cl20 -2.05 1.23 2.48; Cl21 2.05 -1.23 2.48; N22 -0.02 0.02 4.40; H23 0.85 -0.36 4.79; H24 -0.14 0.98 4.76; H25 -0.80 -0.53 4.76; Ti(s) 1.10 1.84 0.04; Ti(s) 1.87 -1.12 -0.02; Ti(s) -1.86 1.12 -0.02; Ti(s) -1.10 -1.84 0.04; N(s) 0.00 0.00 0.09"}, "run_times": ["a search for a fragment's poses with the learned potential PET-MAD (145 atoms): 1,313 s on 16 vCPUs (Intel Xeon).", "relaxations with a learned potential, and not DFT (145 atoms): 27 s on one shared H100.", "rev-vdW-DF2 relaxation of a slab, 3 runs (120 to 145 atoms): 53 to 565 s each on 16 vCPUs (AMD EPYC, Intel Xeon).", "rev-vdW-DF2 single point on a slab, with a search for lower electronic states, 3 runs (120 to 145 atoms): 85 to 949 s each on 16 vCPUs (AMD EPYC, Intel Xeon).", "r²SCAN+rVV10 single point on a slab, with a search for lower electronic states, 2 runs (120 to 145 atoms): 220 to 297 s each on 16 vCPUs (AMD EPYC, Intel Xeon).", "optB88-vdW single point on a slab, with a search for lower electronic states, 2 runs (120 to 145 atoms): 63 to 80 s each on 16 vCPUs (AMD EPYC, Intel Xeon).", "RPBE single point on a slab, with a search for lower electronic states, 2 runs (120 to 145 atoms): 45 to 72 s each on 16 vCPUs (Intel Xeon).", "rev-vdW-DF2 force constants of an adsorbate by finite differences in the DFT code, 5 runs (145 atoms): 738 to 2,718 s each on 16 vCPUs (AMD EPYC, Intel Xeon)."]}